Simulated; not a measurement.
{"formula": "CuHg2BS4", "space_group": "I-4", "property": "piezoelectric response", "method": {"name": "r²SCAN, from the Berry phases and stresses of strained cells, the Born charges and the vibrations at Γ, at 0 K", "program": "dft", "known_error": "In our tests of r²SCAN on three crystals like wurtzite, d₃₃ was 2 to 20% from the measured one, and a soft crystal's coefficients, or those whose electrons' and atoms' parts largely cancel, can be much further off."}, "notes": ["The coefficients are the independent ones of one domain, in Voigt's notation, with x along a and y in the plane of a and b. e is for a held strain, and d for a free crystal.", "The values leave out spin–orbit coupling.", "The remaining notes are on the crystal's structure and ground state.", "r²SCAN puts Cu's and Ag's filled d levels too high, so such a compound's gap is typically 0.6 to 1.1 eV too narrow, and can close."], "structure": {"cell": {"a": 5.493, "c": 10.195}, "sites": [["Cu", "2a", 0, 0, 0], ["Hg", "2b", 0, 0, 0.5], ["Hg", "2c", 0, 0.5, 0.25], ["B", "2d", 0, 0.5, 0.75], ["S", "8g", 0.1786, 0.2794, 0.8638]], "relaxed_in": "r²SCAN", "starting_structure": "a calculated one from the Alexandria database"}, "values": {"largest_longitudinal_e_C_per_m2": 0.39, "largest_longitudinal_d_pC_per_N": 5.2, "largest_shear_d_pC_per_N": 15.8, "size_of_hydrostatic_d_pC_per_N": 0.0, "largest_longitudinal_g_mV_m_per_N": 29.6, "largest_thickness_coupling_k2_percent": 0.7, "largest_shear_thickness_coupling_k2_percent": 5.6, "largest_clamped_film_e31f_C_per_m2": 0.66, "largest_harvesting_figure_GPa": 2.5, "e_C_per_m2": {"e14": -0.61, "e15": -0.01, "e31": -0.13, "e36": 0.22}, "d_pC_per_N": {"d14": -15.8, "d15": -0.3, "d31": -2.9, "d36": 5.3}, "elastic_constants_GPa": {"C11": 113, "C12": 69.6, "C13": 67.7, "C33": 96.4, "C44": 39.0, "C66": 39.6, "C16": -1.0}}, "ground_state": {"method": "r²SCAN", "program": "dft", "energy_above_hull_meV_per_atom": 34, "magnetic_order": "none"}, "notes_on_the_results": {"notes": ["The longitudinal e is largest in size along (x, y, z) = (0.62, 0.53, 0.58), at −0.39 C/m². Of that, +0.88 comes from the electrons with the atoms held, and −1.27 from the atoms' shifts, to which the vibration at 165 cm⁻¹ (63% S, 19% Cu and 12% Hg, by kinetic energy) gives −0.64.", "A plate's most nearly longitudinal thickness vibration has a coupling k² of up to 0.7%, with the plate's normal along (x, y, z) = (0.64, 0.53, 0.55). Along it, the static permittivity with the cell held is 18.9, and the stiffness against stretching is 134 GPa. A shear thickness vibration's k² is up to 5.6%, with the normal along (x, y, z) = (0.71, 0.71, 0.00). Its motion is along (x, y, z) = (0.00, 0.00, 1.00), with an e of 0.61 C/m² in size and a stiffness at zero field of 39.0 GPa. The static permittivity along that normal is 18.3.", "In a film that its substrate holds in the plane, the transverse coefficient e₃₁,f, which is the charge on its faces for a stretch in the plane, is up to 0.66 C/m² in size, with the film's normal along (x, y, z) = (0.61, 0.38, 0.69). With that normal, e₃₁,f is +0.66 C/m² for a stretch along (x, y, z) = (−0.34, −0.66, 0.67), against +0.01 for one across that. Of the +0.66, −0.61 comes from the electrons with the atoms held, and +1.27 from the atoms' shifts, to which the vibration at 165 cm⁻¹ (63% S, 19% Cu and 12% Hg, by kinetic energy) gives +0.79. The harvesting figure e₃₁,f²/ε is up to 2.5 GPa, with the normal along (x, y, z) = (0.62, 0.38, 0.69), where the film's relative permittivity is 19.5.", "In size, the largest longitudinal d is 5.2 pC/N, along (x, y, z) = (0.64, 0.50, 0.58). The largest voltage coefficient g of a plate with electrodes on its faces, which is d over the free crystal's permittivity, both along its normal, is 29.6 mV m/N, along (x, y, z) = (0.65, 0.51, 0.57). The largest shear coefficient of any cut is 15.8 pC/N in size, with the field along a, and the shear in the plane normal to the field. The crystal isn't polar, so an equal pressure on all sides gives no polarisation."]}, "run_times": {"this_property": ["r²SCAN DFPT Γ-point phonons, permittivity and Born charges with their ground state (8 atoms, 245 k-points, further k-points of its own for the field's response): 68 s on 16 vCPUs (AMD EPYC).", "r²SCAN single point with Berry-phase polarisation (8 atoms, 9×9×9 k-mesh): 66 s on 4 vCPUs (AMD EPYC).", "r²SCAN single point with Berry-phase polarisation, 4 runs (8 atoms, 9×9×9 k-mesh): 30 to 53 s each on 16 vCPUs (AMD EPYC), summing to 2.8 min.", "Together these used 68 vCPU-minutes."]}}